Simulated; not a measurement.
{"film": "amorphous In₂O₃ (in cells of 150 atoms)", "defect": "an oxygen vacancy", "method": "Plane-wave PAW DFT in our DFT code, at the one k-point (¼, ¼, ¼) and at the film's own fixed lattice. r²SCAN found the structures, with the middle of a smooth cutoff at 330 eV in the searches and then at 540 eV. HSE06, DD-PBE0 and HISS are single points at those structures, at 510 eV. DD-PBE0 has 1/ε∞ = 0.238 of exact exchange, by the film's calculated ε∞, and HISS is a double range-separated hybrid. An even number of electrons was relaxed without spin, and then tested for a lower magnetic state in r²SCAN, but in the hybrids only at saddles with a narrow gap. \"HSE06, relaxed\" is no single point, but has each structure converged again in HSE06. At each charge DFT relaxed starting structures about the site, and for a full shell that stayed there a learned potential proposed more. The lowest form at the site was taken, which needn't be the lowest in the cell. Where hops were searched, it then settled, step by step, into any lower minimum that it reaches with its electrons kept, either over less than 0.2 eV or, if that minimum is no hop away, by a way no higher than its lowest hop. Values are for the settled form unless they say otherwise. A vacancy lies at that O site of the perfect film which is left over when all O are matched to those by the least movement, so it can move while trapped electrons stay on some of the same metals. An ionised one often settles at another site, and its main level then includes that move. Annealing, which wasn't done, would let an ionised one find lower sites and the glass close up further about it, and so raise its levels. Where no other start held two electrons, some moved metals or an O by 1 to 3 Å to make room for them, and how fast such a form arises is unknown. A formation energy has the Fermi level at the conduction edge, counts O from ½O₂ and H from ½H₂ at rest, and has Kumagai and Oba's correction for a charge's images. A level (q/q′) is the Fermi level at which those charges tie. Levels are counted from the same method's conduction edge in the perfect cell, with its atoms at rest, so a negative one is in the gap and a positive one in the band. A hop moves an O or H by over 1.5 Å to another site, or changes what an H is bonded to. It keeps any trapped electrons at every minimum and saddle on its way, and in r²SCAN has a barrier back of at least 0.15 eV. Its barrier is r²SCAN's highest saddle over the start, with no zero-point energy or correction for images. Where it has several, those within 0.1 eV of that one were tested too, and some lower ones, as where its prefactor is large. Its rate adds the waiting time over any of them that lengthens the wait by a quarter or more in some method. An untested one may still be the slowest. A rate is along that one way, and counts no time in any minimum but the start. A hop's end may fall further. A single hop may be undone, so these aren't the activation energies of diffusion. Rates are from harmonic transition-state theory with quantum modes and no thermal expansion, times Skodje and Truhlar's tunnelling factor for a parabolic barrier. A prefactor is one saddle's rate divided by exp(−barrier/kT), so it includes the zero-point energy, which the barrier leaves out. Every method's rate has r²SCAN's prefactor, in which any other mode within 15 cm⁻¹ of zero counts as 15. A site that has no such form, as one that traps nothing, has no value. A hop is a site's lowest of its sort in r²SCAN, even where the defect would sooner ionise. A site has no value where none of that sort was converged, and may have none where its search suggests a lower one, so those that have one needn't be typical. Nor has it one in a method in which the hop is shallow, with a filled level at its start or a counted saddle over the conduction edge or within 0.3 eV of it. Two sites of a cell that give the same values, as where they lead to one form, count once. Each quantity is over the sites that have it in all the methods shown, and a method that lacks over a fifth of its sites isn't shown. Sites are grouped by the metals about the vacant site, the hydroxyl's O or the hydride, and for a level about the O that was taken out.", "film's_making": "The film is modelled by 6 cubic and periodic cells of 150 atoms, with no surface and no hydrogen of their own. They're fully oxidised (In at +3), so no cation dopes them, and they have no carriers. A learned potential cooled each from a melt, at 30 K/ps from 1,900 to 700 K, at no pressure. 6 more of this film's cells were dropped for beginning to crystallise. r²SCAN relaxed the cells to zero pressure, though a cube keeps a shear stress, mostly of 1 to 2 GPa, and aged them: it put a vacancy (neutral, and +2) or a proton at each O, or a hydride beside each metal atom, relaxed, undid that and relaxed again, and kept forms that were over 0.04 eV lower with no O–O or metal–metal bond. A wider search can still find lower ones. A sputtered or ALD film isn't made so, and its structure may differ.", "known_errors": {"levels": "A random sample of defects was repeated, across some tens of amorphous oxides of In or Sn with various other cations. At the same structures, 34 r²SCAN levels differed in VASP by 0.03 eV, and 70 formation energies by 0.05 (root mean squares; 2 and 4% of the gap). From each method's conduction edge, 136 levels lay on average 0.53 eV higher in r²SCAN than in the RPA with G₀W₀'s edge, and 0.38 higher in HSE06 (20 and 14% of G₀W₀'s gap). DD-PBE0's and HISS's differed from the RPA's by 2 and 4% of it (root mean squares), though their gaps are 19 and 23% wider. None of those was a one-electron level, or that of a hydroxyl's own search. The following tests are of the same methods in amorphous In–Ga–Zn oxides, and not in this film. At 34 sites r²SCAN's search was repeated with twice the effort and another seed. Of their 60 forms, 49 kept their energy within 0.05 eV. Seven came out lower, by up to 0.4 eV (about 30% of r²SCAN's gap), and four higher, by up to 0.75. Forms in five compositions were relaxed again in cells eight times as large, in r²SCAN at the lower cutoff and with no new search. Some bare vacancies then gave their electrons to the band, and fell by 0.4 to 1.5 eV (30% of r²SCAN's gap or more), so the small cell can hold forms that a film wouldn't. They were all three neutral ones whose filled level lay within 0.3 eV of the conduction edge, three of 13 from there to 0.7, and seven of nine at +1 within 0.6, but none of 13 deeper forms. With electrons kept at the defect, 39 levels moved by 0.05 eV (root mean square; 4% of that gap), and 81 formation energies by 0.06, but 20 others, in which more than five atoms move over 0.5 Å, by 0.18 (15%). Where the ionised vacancy barely stays at its site, how far it settles depends on the search. ", "hops": "A random sample of defects was repeated, across some tens of amorphous oxides of In or Sn with various other cations. At the same structures, 55 r²SCAN barriers differed in VASP by 0.04 eV (root mean square; 5% of their mean). Against the RPA at the same structures, 227 barriers differed by 14% of their mean in r²SCAN, 8% in HSE06, 7% in DD-PBE0 and 18% in HISS (root mean squares). On average r²SCAN's were 7% lower, and HISS's 7% higher. The following tests are of the same methods in amorphous In–Ga–Zn oxides, and not in this film. At 34 sites r²SCAN's search was repeated with twice the effort and another seed. Of their 50 lowest barriers, 37 stayed within 0.05 eV. The rest moved by a median of 24%, and three several-fold, mostly as the defect began in another form. At the full cutoff and with opposite finite differences, 12 hops' r²SCAN prefactors moved by 0.08 of a decade (root mean square; 20%), but the harmonic approximation itself wasn't tested. Converged again in cells eight times as large, in r²SCAN at the lower cutoff, 61 barriers moved by 0.10 eV (root mean square; 12% of their mean), and most where the defect rearranges the film widely. Nine more had saddles whose filled level lay over r²SCAN's conduction edge or within 0.3 eV of it, and at least four of those ionised. Even with their electrons kept at the defect, the nine fell by 25% on average (17% in HSE06 at those structures), and two by over 75%. "}, "lab_check": {"levels": "Nothing that this method gives for defects in this film has been checked against measurements. Against six measured amorphous oxides with Sn or Mg, HSE06's gaps were on average 31% too narrow, and HISS's and DD-PBE0's 12 and 15% off (root mean squares). What follows is of the same method in oxides of In, Ga and Zn alone. We found no measured thermodynamic level or formation energy of this defect in an amorphous film, so those and their trends with composition are unchecked. In crystalline ZnO, each method makes the vacancy deep, with no stable +1 charge, as is observed. Its filled level's depth there was 32% (1.0 eV) less than its absorption peak's energy in HSE06, which misses our bar of 0.8 eV, and 9 to 11% less in DD-PBE0 and HISS. With no bar set, 53 neutral vacancies' filled levels in amorphous InGaZnO₄ were compared with the mean optical depths of states in two sorts of transistor, which were put down to vacancies only by comparison with DFT. On average HSE06's were 17 and 31% too shallow, DD-PBE0's 36 and 13% too deep, and HISS's within 15%. HSE06's gap of amorphous InGaZnO₄ is 21% under measured ones, and DD-PBE0's and HISS's are 8 to 9% over.", "hops": "Nothing that this method gives for defects in this film has been checked against measurements. Against six measured amorphous oxides with Sn or Mg, HSE06's gaps were on average 31% too narrow, and HISS's and DD-PBE0's 12 and 15% off (root mean squares). What follows is of the same method in oxides of In, Ga and Zn alone. We found no measured barrier or rate that is known to be this defect's, so these values are unchecked. Models of films' anneals and transistors' drift that were built on like calculations have missed their tests against measurements."}, "density_g/cm³": 7.01, "sites": "24 in 6 cells, each chosen at random, apart from its cell's others", "of_which_are_in_a_lower_form_of_their_cell,_to_which_the_defect_led,_and_needn't_be_typical": 2, "mean_gap_eV": {"r²SCAN": 0.94, "HSE06": 1.87, "DD-PBE0": 2.45, "HISS": 2.81, "HSE06, relaxed": 1.94}, "sites_that_trap_no_further_electrons_in_r²SCAN,_which_alone_searched_them": 8, "other_sites_by_their_stable_charge_at_the_conduction_edge,_before_any_hop": {"r²SCAN": {"+2": 16}, "HSE06": {"+2": 16}, "DD-PBE0": {"+2": 16}, "HISS": {"+2": 16}, "HSE06, relaxed": {"+2": 15}}, "sites_whose_lowest_way_out_found_in_r²SCAN_is_to_ionise,_by_charge": {"0": 16}, "the level (+2/0) from the conduction edge, in eV": {"sites": 15, "mean": {"r²SCAN": 1.08, "HSE06": 0.94, "DD-PBE0": 0.69, "HISS": 0.64, "HSE06, relaxed": 0.91}, "standard_deviation": {"r²SCAN": 0.3, "HSE06": 0.29, "DD-PBE0": 0.29, "HISS": 0.3, "HSE06, relaxed": 0.29}, "least": {"r²SCAN": 0.46, "HSE06": 0.35, "DD-PBE0": 0.09, "HISS": 0.03, "HSE06, relaxed": 0.33}, "most": {"r²SCAN": 1.55, "HSE06": 1.41, "DD-PBE0": 1.15, "HISS": 1.15, "HSE06, relaxed": 1.37}, "HSE06's_mean_by_the_metals": {"In3": "0.84 at 7 sites", "In4": "1.03 at 8 sites"}, "note": "It leaves out the 8 at which r²SCAN traps nothing, and so is probably too deep for the film as a whole. At 11 of those 15 sites it rests on a form that is shallow in r²SCAN, with a filled level over the conduction edge or within 0.3 eV of it, and half or more of such forms ionised in a larger cell of an In–Ga–Zn oxide."}, "the level (+2/0) from the conduction edge once each charge has made the most downhill of its lowest few hops, if any, in eV": {"sites": 15, "mean": {"r²SCAN": 1.19, "HSE06": 1.07, "DD-PBE0": 0.81, "HISS": 0.79, "HSE06, relaxed": 1.03}, "standard_deviation": {"r²SCAN": 0.2, "HSE06": 0.19, "DD-PBE0": 0.19, "HISS": 0.22, "HSE06, relaxed": 0.19}, "least": {"r²SCAN": 0.81, "HSE06": 0.67, "DD-PBE0": 0.41, "HSE06, relaxed": 0.64}, "most": {"r²SCAN": 1.55, "HSE06": 1.41, "DD-PBE0": 1.15, "HISS": 1.15, "HSE06, relaxed": 1.37}, "HSE06's_mean_by_the_metals": {"In3": "1.09 at 7 sites", "In4": "1.05 at 8 sites"}, "note": "It leaves out the 8 at which r²SCAN traps nothing, and so is probably too deep for the film as a whole. At 11 of those 15 sites it rests on a form that is shallow in r²SCAN, with a filled level over the conduction edge or within 0.3 eV of it, and half or more of such forms ionised in a larger cell of an In–Ga–Zn oxide."}, "the level (+2/0) from the conduction edge with both charges at the chosen site, before any settling elsewhere, in eV": {"sites": 11, "mean": {"r²SCAN": 0.83, "HSE06": 0.7, "DD-PBE0": 0.44, "HISS": 0.4, "HSE06, relaxed": 0.66}, "standard_deviation": {"r²SCAN": 0.29, "HSE06": 0.24, "DD-PBE0": 0.24, "HISS": 0.23, "HSE06, relaxed": 0.24}, "least": {"r²SCAN": 0.46, "HSE06": 0.35, "DD-PBE0": 0.09, "HISS": 0.03, "HSE06, relaxed": 0.33}, "most": {"r²SCAN": 1.43, "HSE06": 1.17, "DD-PBE0": 0.92, "HISS": 0.81, "HSE06, relaxed": 1.15}, "HSE06's_mean_by_the_metals": {"In3": "0.72 at 7 sites", "In4": "0.67 at 4 sites"}, "note": "It leaves out the 8 at which r²SCAN traps nothing, and so is probably too deep for the film as a whole. At 9 of those 11 sites it rests on a form that is shallow in r²SCAN, with a filled level over the conduction edge or within 0.3 eV of it, and half or more of such forms ionised in a larger cell of an In–Ga–Zn oxide."}, "the formation energy at charge +2, in eV": {"sites": 21, "mean": {"r²SCAN": 1.26, "HSE06": 1.28, "DD-PBE0": 1.8, "HISS": 2.36, "HSE06, relaxed": 1.33}, "standard_deviation": {"r²SCAN": 0.41, "HSE06": 0.44, "DD-PBE0": 0.43, "HISS": 0.51, "HSE06, relaxed": 0.43}, "least": {"r²SCAN": 0.51, "HSE06": 0.55, "DD-PBE0": 1.07, "HISS": 1.57, "HSE06, relaxed": 0.62}, "most": {"r²SCAN": 2.21, "HSE06": 2.25, "DD-PBE0": 2.77, "HISS": 3.32, "HSE06, relaxed": 2.26}, "HSE06's_mean_by_the_metals": {"In3": "1.27 at 11 sites", "In4": "1.28 at 10 sites"}}, "the formation energy at charge 0, in eV": {"sites": 16, "mean": {"r²SCAN": 3.31, "HSE06": 3.04, "DD-PBE0": 3.05, "HISS": 3.5, "HSE06, relaxed": 3.03}, "standard_deviation": {"r²SCAN": 0.33, "HSE06": 0.27, "HISS": 0.27}, "least": {"r²SCAN": 2.71, "HSE06": 2.51, "DD-PBE0": 2.52, "HISS": 2.99, "HSE06, relaxed": 2.48}, "most": {"r²SCAN": 3.82, "HSE06": 3.53, "DD-PBE0": 3.53, "HISS": 3.99, "HSE06, relaxed": 3.52}, "HSE06's_mean_by_the_metals": {"In3": "2.96 at 9 sites", "In4": "3.15 at 7 sites"}, "note": "At 12 of those 16 sites it rests on a form that is shallow in r²SCAN, with a filled level over the conduction edge or within 0.3 eV of it, and half or more of such forms ionised in a larger cell of an In–Ga–Zn oxide."}, "the trapped electrons' Kohn–Sham level, where it's the highest filled one, at charge 0, from the conduction edge, in eV": {"sites": 16, "mean": {"r²SCAN": -0.16, "HSE06": -0.58, "DD-PBE0": -1.14, "HISS": -1.02, "HSE06, relaxed": -0.76}, "standard_deviation": {"r²SCAN": 0.2, "DD-PBE0": 0.29, "HSE06, relaxed": 0.23}, "least": {"r²SCAN": -0.5, "HSE06": -1.01, "DD-PBE0": -1.57, "HISS": -1.53, "HSE06, relaxed": -1.1}, "most": {"r²SCAN": 0.17, "HSE06": -0.12, "DD-PBE0": -0.65, "HSE06, relaxed": -0.37}, "HSE06's_mean_by_the_metals": {"In3": "-0.56 at 9 sites", "In4": "-0.61 at 7 sites"}, "note": "It leaves out any site whose level is buried in the valence band in one of these methods, and so may be too shallow. At 12 of those 16 sites it rests on a form that is shallow in r²SCAN, with a filled level over the conduction edge or within 0.3 eV of it, and half or more of such forms ionised in a larger cell of an In–Ga–Zn oxide."}, "the barrier of the lowest hop found at charge +2 (the vacancy moves), in eV": {"sites": 19, "mean": {"r²SCAN": 0.59, "HSE06": 0.56, "DD-PBE0": 0.56, "HISS": 0.55, "HSE06, relaxed": 0.56}, "standard_deviation": {"r²SCAN": 0.3, "HSE06": 0.31, "DD-PBE0": 0.31, "HSE06, relaxed": 0.31}, "least": {"r²SCAN": 0.22, "HSE06": 0.04, "DD-PBE0": 0.07, "HSE06, relaxed": 0.06}, "most": {"r²SCAN": 1.13, "HSE06": 1.14, "DD-PBE0": 1.14, "HSE06, relaxed": 1.14}, "HSE06's_mean_by_the_metals": {"In3": "0.50 at 10 sites", "In4": "0.62 at 9 sites"}}, "log10 of the rate per second of the lowest hop found at charge +2 (the vacancy moves), at 100 °C": {"sites": 20, "mean": {"r²SCAN": 4.3, "HSE06": 4.6, "DD-PBE0": 4.6, "HISS": 4.2, "HSE06, relaxed": 4.6}, "standard_deviation": {"r²SCAN": 4.2, "HSE06": 4.3, "DD-PBE0": 4.3, "HISS": 5.0, "HSE06, relaxed": 4.4}}, "log10 of the rate per second of the lowest hop found at charge +2 (the vacancy moves), at 250 °C": {"sites": 20, "mean": {"r²SCAN": 6.7, "HSE06": 7.0, "DD-PBE0": 6.9, "HISS": 6.7, "HSE06, relaxed": 7.0}, "standard_deviation": {"r²SCAN": 3.0, "HSE06": 3.1, "DD-PBE0": 3.1, "HISS": 3.5, "HSE06, relaxed": 3.1}}, "log10 of the rate per second of the lowest hop found at charge +2 (the vacancy moves), at 400 °C": {"sites": 20, "mean": {"r²SCAN": 8.0, "HSE06": 8.2, "DD-PBE0": 8.2, "HISS": 8.1, "HSE06, relaxed": 8.2}, "standard_deviation": {"r²SCAN": 2.4, "HSE06": 2.4, "DD-PBE0": 2.4, "HISS": 2.7, "HSE06, relaxed": 2.4}}}